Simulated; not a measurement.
{"formula": "Ba2Sr2Sb3", "space_group": "C2/m", "property": "refractive index and optical absorption", "method": {"name": "r²SCAN+rVV10 by independent particles, moved to HSE06's gap, without excitons, local fields, phonons or spin–orbit coupling", "program": "dft", "known_error": "In our tests on 54 crystals with direct gaps over 1.2 eV, it missed the refractive index measured below the gap by 3% on average, while Abbe numbers were about a quarter too high, and absorption near the edge was often only half the measured."}, "notes": ["Local fields, which are strong in a molecule or a molecular ion, would lower the index most along its bonds, and can halve the birefringence. If p, d or f levels of Sb form a band edge, spin–orbit coupling mixes them, which can brighten a weak or forbidden transition, though not one that parity forbids, and can shrink the spread between polarisations.", "The onsets share the error of HSE06's gap. In our tests on 150 semiconductors to which it gave 1 to 4 eV, HSE06 missed the measured gap by 0.3 eV on average, and was up to about 1 eV too narrow in ionic ones.", "Coordinates of k are in the reciprocal axes of the conventional cell.", "The remaining notes are on the crystal's structure and ground state.", "Without spin–orbit coupling, a narrow gap in r²SCAN+rVV10 of a compound of Sb, Te, Hg or Tl can be too wide as well as too narrow."], "caution": "Some of these results are doubtful; see the notes after them.", "values": {"refractive_index_at_long_wavelengths": 2.95, "electronic_permittivity": 8.71, "refractive_index_at_589_nm": 3.6, "refractive_index_at_589_nm_by_polarisation": {"at 18° from a": 3.61, "along b": 3.54, "at 53° from c": 3.68}, "birefringence_at_long_wavelengths": 0.285, "birefringence_at_589_nm": 0.145, "abbe_number": null, "onset_of_direct_absorption_at_1_per_μm_eV": 1.31, "onset_above_band_gap_eV": 0.14, "onset_of_direct_absorption_at_10_per_μm_eV": 1.83, "direct_absorption_at_589_nm_per_μm": 17, "efficiency_of_an_ideal_solar_cell_0.5_μm_thick_by_direct_absorption_percent": 27.9}, "structure": {"cell": {"a": 18.053, "b": 5.35, "c": 14.341, "beta": 124.97}, "sites": [["Ba", "4i", 0.062, 0, 0.2962], ["Ba", "4i", 0.15, 0, 0.0379], ["Sr", "4i", 0.2472, 0, 0.647], ["Sr", "4i", 0.4172, 0, 0.3307], ["Sb", "4i", 0.1779, 0, 0.8166], ["Sb", "4i", 0.3564, 0, 0.5095], ["Sb", "4i", 0.4693, 0, 0.8831]], "relaxed_in": "r²SCAN+rVV10", "starting_structure": "a calculated one from the Open Quantum Materials Database"}, "ground_state": {"method": "r²SCAN+rVV10", "program": "dft", "energy_above_hull_meV_per_atom": 66, "magnetic_order": "none"}, "notes_on_the_results": {"notes": ["Every transition is moved up by 0.26 eV, which makes the least direct gap 1.25 eV, as in HSE06. The band gap in HSE06 is 1.17 eV, and without phonons nothing is absorbed between the two.", "The transition across r²SCAN+rVV10's least direct gap, at the zone-boundary point k = (0, 0, 0.5), is weak: its Kane energy 2|p|²/m is 0.20 eV, as a mean over polarisations. The first transition at that point whose mean Kane energy is 1 eV or more lies 1.39 eV higher.", "Some polarisation reaches 1 per μm at 1.27 eV, and at 1.63 eV all of them do, a spread of 0.36 eV. The first polarisation lies at 13° from c and the last at 16° from a, 58° apart.", "Up to 8 eV, the mean ε₂, smoothed, has a peak of 11 at 2.7 eV.", "Light of 589 nm lies above the direct gap, so the index there is the real part of a complex one, which we haven't tested and which can change fast with the wavelength. The mean index rises by 0.1038 from 656 to 486 nm, for an Abbe number of 25.1, which doesn't count, since the crystal absorbs at or near those wavelengths.", "Sunlight (AM1.5G) offers 41.5 mA/cm² above the band gap of 1.17 eV, of which a film 500 nm thick on a mirror, with no reflection at its front, absorbs 34.8 by direct transitions. With only the radiative loss of a perfect absorber with that gap, a film's efficiency would be 27.9%.", "Spin–orbit coupling, which is left out, narrows the least direct gap by 0.09 eV, and may move the onsets by as much."]}, "run_times": {"this_property": ["HSE06 single point with band energies (14 atoms, 30 k-points, bands at 6 k-points): 42 s on 32 vCPUs (AMD EPYC).", "r²SCAN+rVV10 single point with independent-particle optics, 2 runs (14 atoms, 81 k-points): 41 s (1 k-point for the optics, 65 empty bands) and 11 min (135 empty bands) on 16 vCPUs (AMD EPYC).", "Together these used 3.6 vCPU-hours."]}}